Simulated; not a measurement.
{"formula": "Sr2NH", "space_group": "R-3m", "property": "phonon spectrum", "method": {"name": "harmonic phonons by finite displacements in r²SCAN", "program": "The DFT code for the forces and phonopy 4.13 for the interpolation, with our own scripts for the force constants and sums", "known_error": "In our tests of r²SCAN on insulators without moments, the highest optical frequency at Γ, without any longitudinal shift, was typically 1.3% from the measured one (91 crystals) and the entropy at 298 K 1.2% (62), with nine in ten within about 6 and 4%, but one soft polar mode was 30% too low."}, "notes": ["The force constants are from frozen waves at 8 distinct wavevectors, on a superlattice that is at least 15 Å across.", "The LO–TO splitting is from Born charges and ε∞ found by perturbation theory with r²SCAN.", "The optical frequencies at Γ are without the shift of the longitudinal modes.", "The sums over the modes are given whether or not the crystal survives to each temperature, and leave out anharmonicity and thermal expansion.", "An instability between the calculated wavevectors could be missed, as could a weak one to a uniform strain.", "The Debye temperature is that of a Debye spectrum with the same mean frequency, and can lie far from the usual one, which rests on the sound waves.", "The dispersion's lines are in the reciprocal axes of the conventional cell, and run from Γ up to the wave that doubles the primitive cell. A point with * is interpolated, which is least sure for the lowest branches, and can make a real mode imaginary. At ζ = 0 the longitudinal modes have their shift for that direction.", "Wavevectors q are in the reciprocal axes of the conventional cell.", "The remaining notes are on the crystal's structure and ground state.", "The gap in r²SCAN is typically 20 to 30% too narrow, by our tests."], "structure": {"cell": {"a": 3.806, "c": 18.932}, "sites": [["Sr", "6c", 0, 0, 0.2615], ["N", "3a", 0, 0, 0], ["H", "3b", 0, 0, 0.5]], "relaxed_in": "r²SCAN", "starting_structure": "a calculated one from the Materials Project"}, "values": {"has_imaginary_modes": false, "highest_frequency_cm-1": 845, "optical_frequencies_at_gamma_cm-1": [107, 107, 202, 253, 253, 352, 496, 496, 713], "highest_longitudinal_frequency_at_gamma_cm-1": 843, "frequencies_at_zone_boundary_cm-1": {"q = (0, 0, 3/2)": [41, 41, 73, 104, 104, 185, 268, 268, 467, 491, 491, 845], "q = (0, 1/2, 1)": [96, 105, 113, 115, 173, 200, 263, 273, 399, 526, 664, 682], "q = (1/2, 0, 1/2)": [100, 111, 125, 127, 170, 182, 273, 276, 436, 524, 670, 683]}, "dispersion_cm-1": {"(ζ, 0, 0)": {"ζ = 0": [0, 0, 0, 107, 107, 202, 253, 352, 387, 496, 664, 713], "ζ = 3/8*": [90, 95, 114, 139, 164, 178, 274, 296, 420, 520, 670, 686], "ζ = 3/4": [68, 74, 109, 112, 148, 177, 267, 333, 380, 509, 619, 720], "ζ = 9/8*": [49, 58, 72, 107, 120, 185, 268, 309, 400, 491, 575, 795], "ζ = 3/2": [96, 105, 113, 115, 173, 200, 263, 273, 399, 526, 664, 682]}, "(ζ, ζ, 0)": {"ζ = 0": [0, 0, 0, 107, 107, 202, 253, 352, 387, 496, 664, 713], "ζ = 1/6*": [71, 84, 118, 127, 144, 179, 275, 330, 397, 524, 661, 691], "ζ = 1/4": [101, 112, 127, 150, 157, 174, 273, 325, 389, 561, 652, 679], "ζ = 1/3*": [111, 118, 122, 161, 163, 170, 255, 364, 364, 612, 616, 676], "ζ = 1/2": [96, 105, 113, 115, 173, 200, 263, 273, 399, 526, 664, 682]}, "(0, 0, ζ)": {"ζ = 0": [0, 0, 0, 107, 107, 202, 253, 253, 467, 496, 496, 843], "ζ = 3/8*": [16, 16, 27, 107, 107, 200, 255, 255, 467, 495, 495, 844], "ζ = 3/4*": [29, 29, 50, 106, 106, 194, 261, 261, 467, 493, 493, 844], "ζ = 9/8*": [38, 38, 67, 105, 105, 188, 266, 266, 467, 491, 491, 845], "ζ = 3/2": [41, 41, 73, 104, 104, 185, 268, 268, 467, 491, 491, 845]}}, "density_of_states": {"bin_width_cm-1": 50, "percent_of_modes": [1, 11, 23, 15, 0, 10, 6, 6, 3, 1, 6, 2, 4, 9, 2, 1, 0]}, "mean_frequency_cm-1": 300, "mean_frequency_by_element_cm-1": {"Sr": 130, "N": 329, "H": 612}, "debye_temperature_of_the_mean_frequency_K": 576, "widest_gap_cm-1": 51, "branch_groups": [{"branches": 6, "range_cm-1": [0, 202], "kinetic_energy_percent": {"Sr": 98}}, {"branches": 3, "range_cm-1": [253, 467], "kinetic_energy_percent": {"N": 92}}, {"branches": 3, "range_cm-1": [490, 845], "kinetic_energy_percent": {"H": 96}}], "zero_point_energy_meV_per_atom": 55.8, "vibrational_free_energy_meV_per_atom": {"50 K": 55, "100 K": 53, "200 K": 39, "298 K": 17, "600 K": -88, "1000 K": -284}, "vibrational_entropy_J_per_K_mol_atoms": {"50 K": 2.4, "100 K": 8.0, "200 K": 17.7, "298 K": 25.2, "600 K": 40.6, "1000 K": 52.9}, "isochoric_heat_capacity_J_per_K_mol_atoms": {"50 K": 5.1, "100 K": 11.0, "200 K": 17.1, "298 K": 20.2, "600 K": 23.5, "1000 K": 24.4}, "isochoric_specific_heat_at_298_K_J_per_g_K": 0.425, "mean_on_site_force_constant_N_per_m": {"Sr": 100, "N": 97, "H": 23}, "rms_displacement_along_one_axis_at_298_K_Å": {"Sr": 0.092, "N": 0.098, "H": 0.185}, "rms_displacement_along_one_axis_at_0_K_Å": {"Sr": 0.042, "N": 0.064, "H": 0.168}, "rms_displacement_by_axis_at_298_K_Å": {"Sr": {"c": 0.094, "perpendicular to c": 0.09}, "N": {"c": 0.11, "perpendicular to c": 0.091}, "H": {"c": 0.172, "perpendicular to c": 0.191}}}, "ground_state": {"method": "r²SCAN", "program": "dft", "energy_above_hull_meV_per_atom": 0, "magnetic_order": "none"}, "notes_on_the_results": {"notes": ["The zone's boundary is listed only where a wave doubles the cell. The softest mode there has 95% of its kinetic energy on Sr, and moves the atoms mostly perpendicular to c. Sr moves furthest."]}, "run_times": {"this_property": ["r²SCAN single point, 19 runs: from 8 s (4 atoms, 256 k-points) to 20 s (8 atoms, 128 k-points) on 4 vCPUs (AMD EPYC), summing to 4.7 min.", "r²SCAN single point, 15 runs (16 atoms, 64 k-points): 7 to 12 s each on 16 vCPUs (AMD EPYC), summing to 2.3 min.", "r²SCAN DFPT permittivity and Born charges with their ground state (4 atoms, 196 k-points, further k-points of its own for the field's response): 14 s on 4 vCPUs (AMD EPYC).", "phonopy, phonon spectrum and thermal properties from given force constants (4 atoms): 1 s on 4 vCPUs (Intel Xeon).", "phonopy, phonon density of states from given force constants (4 atoms): 2 s on 4 vCPUs (Intel Xeon).", "phonopy, phonon dispersion from given force constants (4 atoms): 1 s on 4 vCPUs (Intel Xeon).", "Together these used 57 vCPU-minutes."]}}